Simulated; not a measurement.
{"formula": "Pd6Sn2Se", "space_group": "P-62m", "property": "electric field gradients and quadrupole couplings", "method": {"name": "r²SCAN", "program": "dft", "known_error": "In our tests on 74 crystals, 83 quadrupole couplings of various elements lay typically 10% from the measured ones, and within 25% four times in five, though small ones can be far off."}, "notes": ["The gradients are for atoms at rest. Vzz is the tensor's principal value of largest size. A site's number counts its element's sites in the structure's order.", "Spin–orbit coupling is left out, which can move the gradients at and beside Sn. In our tests it moved some heavy elements' by next to nothing, and Bi's in Bi₂Se₃ by over half."], "caution": "Some of these results are doubtful; see the notes after them.", "structure": {"cell": {"a": 7.318, "c": 3.241}, "sites": [["Pd", "3f", 0.2822, 0, 0], ["Pd", "3g", 0.6206, 0, 0.5], ["Sn", "2c", "1/3", "2/3", 0], ["Se", "1b", 0, 0, 0.5]], "relaxed_in": "r²SCAN", "starting_structure": "a calculated one from the Alexandria database"}, "values": {"sites": {"Pd1": {"Vzz_1e21_V_per_m2": null}, "Pd2": {"Vzz_1e21_V_per_m2": null}, "Sn": {"Vzz_1e21_V_per_m2": 16.8, "asymmetry": 0.0}, "Se": {"Vzz_1e21_V_per_m2": -5.91, "asymmetry": 0.0, "Vzz_axis": "along c"}}}, "ground_state": {"method": "r²SCAN", "program": "dft", "energy_above_hull_meV_per_atom": 71, "magnetic_order": "none"}, "notes_on_the_results": {"notes": ["In 10²¹ V/m², Vzz comes out as −2.17 (asymmetry 0.27) at Pd1 and +4.23 (asymmetry 0.13) at Pd2. That isn't given as a value, since it's what is left of large parts that cancel, on which our codes have disagreed.", "At Se, a coarser mesh of k-points changes the gradient by 17%.", "By Löwdin's projections, Se's p orbital along the axis of Vzz holds 1.43 electrons, and the two across it 1.44 each on average. These counts move charge from anions to cations, so they compare only between sites with like neighbours, and to about 0.03 electron. In our tests an imbalance of under 0.2 electron followed the gradient poorly.", "At Sn, a coarser mesh of k-points may change the gradient by up to a quarter, or by 0.04 × 10²¹ V/m² where it is small."]}, "run_times": {"this_property": ["r²SCAN single point with electric field gradients (9 atoms, 3,025 k-points): 24 s on 16 vCPUs (Intel Xeon).", "r²SCAN single point with electric field gradients (9 atoms, 1,620 k-points): 61 s on 4 vCPUs (Intel Xeon).", "r²SCAN single point (9 atoms, 735 k-points): 52 s on 4 vCPUs (Intel Xeon).", "Together these used 14 vCPU-minutes."]}}